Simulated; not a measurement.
{"formula": "C14H15N3O4S", "space_group": "P-1", "property": "Bader charges", "method": {"name": "r²SCAN+rVV10, with Bader's analysis of the density", "program": "our DFT code", "known_error": "In our tests on over 100 crystals, our DFT code's and VASP's mean charges of an element differed by 0.01 e in the median, and by about 0.3 e at most, in perchlorates, where our DFT code's match a calculation with all the electrons."}, "notes": ["Sites are numbered by element in the order of the structure's list, and are given only where an element's atoms differ by 0.05 e or more.", "A Bader charge is not an oxidation state: in a salt it's usually smaller, and in an alloy it also counts how the atoms share the space.", "Our own script averages the atoms' charges, and gives any maximum of the density on a bond between two like atoms of a non-metal or metalloid to those atoms."], "caution": "The crystal's structure or ground state is in some doubt; see the notes after the results.", "values": {"mean_charges_e": {"C": 0.27, "H": 0.13, "O": -0.85, "N": -0.74, "S": -0.03}, "charges_of_unlike_sites_e": {"C1": 0.22, "C2": 0.01, "C3": 0.0, "C4": 0.43, "C5": 0.0, "C6": -0.01, "C7": -0.01, "C8": 1.61, "C9": 0.39, "C10": -0.04, "C11": 0.78, "C12": -0.02, "C13": 0.41, "C14": 0.02, "H1": 0.1, "H2": 0.12, "H3": 0.05, "H4": 0.07, "H5": 0.52, "H6": 0.05, "H7": 0.1, "H8": 0.06, "H9": 0.01, "H10": 0.08, "H11": 0.09, "H12": 0.47, "H13": 0.07, "H14": 0.03, "H15": 0.04, "O1": -0.5, "O2": -1.25, "O3": -0.5, "O4": -1.15, "N1": 0.36, "N2": -1.34, "N3": -1.26}, "mean_basin_volumes_Å3": {"C": 8.9, "H": 5.8, "O": 15.9, "N": 11.3, "S": 31.4}}, "structure": {"cell": {"a": 7.323, "b": 8.962, "c": 11.201, "alpha": 73.97, "beta": 75.17, "gamma": 83.31}, "sites": [["C", "2i", 0.0628, 0.1253, 0.1003], ["C", "2i", 0.115, 0.2507, -0.0036], ["C", "2i", 0.1417, 0.9758, 0.1037], ["C", "2i", 0.2503, 0.1977, 0.4247], ["C", "2i", 0.2534, 0.2281, 0.8912], ["C", "2i", 0.2676, 0.7014, 0.4993], ["C", "2i", 0.2777, 0.9539, 0.9975], ["C", "2i", 0.289, 0.3012, 0.5896], ["C", "2i", 0.319, 0.371, 0.7834], ["C", "2i", 0.3337, 0.0792, 0.8925], ["C", "2i", 0.368, 0.5636, 0.2054], ["C", "2i", 0.3764, 0.119, 0.3287], ["C", "2i", 0.3904, 0.6651, 0.3811], ["C", "2i", 0.4173, 0.3354, 0.658], ["H", "2i", 0.0465, 0.3638, -0.0023], ["H", "2i", 0.0924, 0.8804, 0.1856], ["H", "2i", 0.1344, 0.6445, 0.525], ["H", "2i", 0.1437, 0.122, 0.4934], ["H", "2i", 0.1451, 0.6323, 0.333], ["H", "2i", 0.1796, 0.304, 0.3786], ["H", "2i", 0.1941, 0.4481, 0.7712], ["H", "2i", 0.2361, 0.8267, 0.4835], ["H", "2i", 0.29, 0.0785, 0.2786], ["H", "2i", 0.3389, 0.838, 0.996], ["H", "2i", 0.3358, 0.6666, 0.5787], ["H", "2i", 0.3871, 0.4959, 0.9021], ["H", "2i", 0.4407, 0.0606, 0.8104], ["H", "2i", 0.4554, 0.0194, 0.3766], ["H", "2i", 0.4768, 0.1992, 0.2583], ["O", "2i", 0.1172, 0.9545, 0.6938], ["O", "2i", 0.1173, 0.3268, 0.6192], ["O", "2i", 0.1703, 0.7204, 0.8033], ["O", "2i", 0.3725, 0.2374, 0.4935], ["N", "2i", 0.0848, 0.8479, 0.7915], ["N", "2i", 0.2891, 0.627, 0.306], ["N", "2i", 0.4443, 0.4534, 0.8242], ["S", "2i", 0.2304, 0.5041, 0.1302]], "relaxed_in": "r²SCAN+rVV10", "starting_structure": "a measured one from the Crystallography Open Database"}, "ground_state": {"method": "r²SCAN+rVV10", "program": "our DFT code", "energy_above_hull_meV_per_atom": 277, "magnetic_order": "none"}, "notes_on_the_results": {"notes": ["The remaining notes are on the crystal's structure and ground state.", "Its volume ends 6% smaller than in the measured structure from which it began. The calculation leaves out thermal and zero-point expansion.", "In our tests on crystals of molecules, so narrow a gap in r²SCAN+rVV10 was typically 25 to 40% narrower than HSE06's, which may itself be too narrow."]}, "run_times": {"this_property": ["Our DFT code, r²SCAN+rVV10 single point with Bader charges (74 atoms, 60 k-points): 69 s on 16 vCPUs (Intel Xeon)."]}}